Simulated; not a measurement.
{"series": "Fluorite oxides with 2 Si on cation sites, in a cell of 32 formula units, as a (111) film at -1% strain", "what_changes": "the host", "about": "These values are gathered from the members' own records, and the series may have further members that aren't given here. A pair of members is compared in the methods that have both. The methods disagree on it if two put it in opposite orders, each by more than any stated margin, and it's otherwise too close to tell if one is within that margin. Signs are counted likewise. A percentage is null where the mean size is within the margin. Agreement between methods doesn't show that they're right.", "quantities": [{"quantity": "the monoclinic (P2₁/c) phase's energy over that of the polar phase in the film's named orientation, in meV per formula unit"}, {"quantity": "the tetragonal (P4₂/nmc) phase's energy over that of the polar phase in the film's named orientation, in meV per formula unit"}, {"quantity": "the best-oriented polar phase's energy over that of the polar phase in the film's named orientation, in meV per formula unit"}, {"quantity": "the polar phase's gap, in eV", "methods_and_checks": ["DFT, from structures that the learned potential PET-MAD proposed. Each semilocal functional has its own relaxations, and any other method is a single point on those of r²SCAN+rVV10. A film is a bulk cell, strained from its own composition's stress-free polar phase. The gap counts a defect's level. The nearest checks against measurements follow. The HSE06 gap, against a film of Hf0.5Zr0.5O2: 6% too high on 1 value (mark 10%). This met our marks."], "members": [{"member": "Hf0.5Zr0.5O2"}, {"member": "HfO2"}, {"member": "ZrO2"}], "agreement": {"margin": 0.03, "all methods": {"on_each_member's_sign": {"agree": 3, "disagree": 0}, "on_each_pair's_order": {"agree": 3, "disagree": 0}}}}, {"quantity": "the barrier to uniform reversal by the tetragonal structure, in meV per formula unit"}, {"quantity": "the barrier to uniform reversal across the cation planes, in meV per formula unit"}, {"quantity": "the barrier on the lowest free path found, in meV per formula unit"}, {"quantity": "the polarisation that reverses by the tetragonal structure, in μC/cm²", "methods_and_checks": ["DFT, from structures that the learned potential PET-MAD proposed. Each semilocal functional has its own relaxations, and any other method is a single point on those of r²SCAN+rVV10. A film is a bulk cell, strained from its own composition's stress-free polar phase. The nearest checks against measurements follow, for r²SCAN+rVV10. The polarisation by the tetragonal route, against spontaneous ones inferred from Y-doped HfO2 films: 12% off on 3 values (mark 20%). This met our marks. That polarisation, against √3 times the remanent one of (111) HfO2 films with Ce, Y or Zr: 2.1 times as large on 5 values (mark 20%); the changes are 46% off; 2 of 2 go the right way. This missed our marks. A remanent value counts only the part of a film that is polar and switches."], "members": [{"member": "Hf0.5Zr0.5O2"}, {"member": "HfO2"}, {"member": "ZrO2", "note": "No value, as the reversed state relaxed to a structure nearer to the tetragonal phase."}], "agreement": {"margin": 0.3, "all methods": {"on_each_member's_sign": {"agree": 2, "disagree": 0}, "on_each_pair's_order": {"agree": 1, "disagree": 0}}}}, {"quantity": "the polarisation that reverses across the cation planes, in μC/cm²", "methods_and_checks": ["DFT, from structures that the learned potential PET-MAD proposed. Each semilocal functional has its own relaxations, and any other method is a single point on those of r²SCAN+rVV10. A film is a bulk cell, strained from its own composition's stress-free polar phase. The nearest checks against measurements follow, for r²SCAN+rVV10. The polarisation by the tetragonal route, against spontaneous ones inferred from Y-doped HfO2 films: 12% off on 3 values (mark 20%). This met our marks. That polarisation, against √3 times the remanent one of (111) HfO2 films with Ce, Y or Zr: 2.1 times as large on 5 values (mark 20%); the changes are 46% off; 2 of 2 go the right way. This missed our marks. A remanent value counts only the part of a film that is polar and switches."], "members": [{"member": "Hf0.5Zr0.5O2"}, {"member": "HfO2"}, {"member": "ZrO2"}], "agreement": {"margin": 0.3, "all methods": {"on_each_member's_sign": {"agree": 3, "disagree": 0}, "on_each_pair's_order": {"agree": 2, "disagree": 1}}}}]}